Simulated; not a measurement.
{"formula": "MgHgZn2S4", "space_group": "I-42m", "property": "surface energy and band edges", "of": {"face": "(0 0 1)", "termination": "half a plane of Zn, with 2 S at 1.30 Å beneath it as cut"}, "method": {"name": "r²SCAN on a slab, with HSE06 for the band edges that are marked so", "program": "dft", "known_error": "In our tests on ten faces, ionisation energies were on average 0.4 eV off in HSE06 and 0.8 in r²SCAN, and up to 1.1 and 1.7 too low (MgO), and seven faces' affinities 0.3 and 0.4 eV off on average, and up to 0.9 and 1.2; the surface energy is untested."}, "notes": ["The cut leaves half of one plane on each side, and a face that ends in a whole plane can have very different values.", "The cut breaks 13.0 Zn–S (2.35 Å) bonds per nm², for the two new faces together.", "The slab is bare and stoichiometric. A learned potential (PET-OMat) chose its cut and starting positions, from which r²SCAN relaxed it, with its middle held. A reconstruction may have been missed.", "The values leave out spin–orbit coupling.", "The remaining notes are on the crystal's structure and ground state.", "The gap in r²SCAN is typically 20 to 30% too narrow, by our tests."], "caution": "Some of these results are doubtful; see the notes after them.", "values": {"surface_energy_J_per_m2": 0.69, "ionisation_energy_eV": 6.05, "electron_affinity_eV": 3.98, "ionisation_energy_hse06_eV": 6.41, "electron_affinity_hse06_eV": 3.73, "gap_at_face_eV": 2.06, "tensile_surface_stress_averaged_over_directions_N_per_m": -0.4, "outer_atoms_move_out_from_slab_middle_A": {"Zn": -1.07}}, "structure": {"cell": {"a": 5.544, "c": 11.337}, "sites": [["Mg", "2a", 0, 0, 0], ["Hg", "2b", 0, 0, 0.5], ["Zn", "4d", 0, 0.5, 0.25], ["S", "8i", 0.2406, 0.2406, 0.1358]], "relaxed_in": "r²SCAN", "starting_structure": "a calculated one from the Alexandria database", "slab": {"atoms": 32, "thickness_A": 22.7, "surface_cell": {"a": 5.54, "b": 5.54, "gamma": 90.0}}}, "ground_state": {"method": "r²SCAN", "program": "dft", "energy_above_hull_meV_per_atom": 31, "magnetic_order": "none"}, "notes_on_the_results": {"notes": ["Relaxing moves Zn atoms by up to 1.1 Å, so the values are of a face that has rearranged, and may no longer end as it was cut."]}, "run_times": {"this_property": ["The learned potential PET-OMat, first guess at the structure, which DFT may not use (8 atoms): 8 s on 4 vCPUs (AMD EPYC).", "The learned potential PET-OMat, screening and relaxations of candidate slabs, 3 runs (at most 128 atoms): from 39 s (1 face) to 3.9 min (13 faces) on 16 vCPUs, summing to 5.4 min.", "r²SCAN relaxation in a fixed cell, 6 runs (cell with vacuum): from 13 s (24 atoms, 9 k-points, 5 steps) to 83 s (72 atoms, 6 k-points, 6 steps) on 16 vCPUs, summing to 3.4 min.", "r²SCAN single point, 4 runs (cell with vacuum): from 21 s (40 atoms, 9 k-points) to 54 s (72 atoms, 8 k-points) on 16 vCPUs (AMD EPYC), summing to 2.1 min.", "r²SCAN single point, 9 runs: from 9 s (8 atoms, 63 k-points) to 65 s (48 atoms, 3 k-points, cell with vacuum) on 4 vCPUs, summing to 4.8 min.", "r²SCAN single point with band energies, 3 runs (cell with vacuum): from 35 s (32 atoms, 16 k-points, bands at 28 k-points) to 2.2 min (72 atoms, 8 k-points, bands at 18 k-points) on 16 vCPUs (AMD EPYC), summing to 3.5 min.", "r²SCAN single point with band energies (8 atoms, 75 k-points, bands at 1 k-point): 7 s on 4 vCPUs (AMD EPYC).", "HSE06 single point (8 atoms, 75 k-points): 14 s on 16 vCPUs (AMD EPYC).", "HSE06 single point, 3 runs (cell with vacuum): from 2.3 min (24 atoms, 4 k-points) to 26 min (48 atoms, 3 k-points) on 16 vCPUs (AMD EPYC), summing to 31 min.", "Together these used 13 vCPU-hours.", "These runs were for 3 cuts of its faces together."]}}